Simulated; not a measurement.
{"film": "amorphous InGaZnO₄ of low density (5.24 g/cm³)", "defect": "one added H", "method": "Plane-wave PAW DFT in VASP 6.6.1, with the potentials In_d, Ga_d_GW, Zn, O and H, at 450 eV, in a periodic amorphous cell of about 72 metal atoms, made self-consistent at the one k-point (¼, ¼, ¼). Each run begins with a rough one in PBEsol, which in a charged cell gives a BRMIX warning, as it starts from neutral atoms. Every run is a single point at a structure that r²SCAN relaxed in our DFT code, in a cell that a learned potential had quenched. A defect's structure is a minimum from a search about one site. It needn't be the lowest there, nor its charge the stable one. The cell has one defect for about 100 O, and a uniform background cancels any charge. Its O are matched to the perfect film's by the least movement, which also names any vacant site, and a distance from the defect is from the nearest of that site and its H. r²SCAN and LAK are meta-GGAs, and HSE06 is a screened hybrid. A quadrupole coupling, as NMR sees it, is C_Q = eQV_zz/h, where V_zz is the largest principal value in size of the electric field gradient at the nucleus, with the atoms at rest and no spin. η is that tensor's asymmetry, from 0 to 1, and near 1 the sign of C_Q means little. Q is 2.85783 for ²H, −25.58 for ¹⁷O, 772 for ¹¹⁵In, 107 for ⁷¹Ga and 122 for ⁶⁷Zn, in mb (Pyykkö, Mol. Phys. 116, 1328, 2018), the last good to 8%. The cores are frozen, so their polarisation is left out. The atoms described are any H, any hydroxyl's O, the nearest metal to any H on metal and, where electrons are trapped, the nearby metal or pair of metals whose spheres gain most s electrons in r²SCAN. Beside an H, those must also match the metals that hold the electrons in our DFT code. If that leaves no O or no metal, the most changed one is added, which is that within 4 Å whose 1s level the defect moves most, up or down. In, Ga and Zn count as bonded to O within 2.65, 2.35 and 2.5 Å, and to H within 2.45, 2.2 and 2.25, and H to O within 1.3.", "film's_making": "The film is modelled by 8 cubic, periodic and stoichiometric cells of 168 atoms, with no surface and no hydrogen of their own. A learned potential cooled each from a melt, at 10 K/ps from 1,900 to 700 K, in a swollen box that it then released, which left it less dense, with wider voids. r²SCAN relaxed the cells to zero pressure, though a cube keeps a shear stress of about 1 GPa, and aged them: it put a vacancy (neutral, and +2) or a proton at each O, or a hydride beside each metal atom, relaxed, undid that and relaxed again, and kept any form that was over 0.04 eV lower with no O–O or metal–metal bond. A wider search can still find lower ones. A sputtered or ALD film isn't made so, and its structure may differ.", "known_errors": "Against PySCF's r²SCAN with all electrons in 11 small molecules, the gradients at In, Ga and Zn were on average 10 to 12% too small with the usual potentials, and 2 to 4% with semicore ones, which free the next s and p shells. With either they were about 4% too small at O, and 3% too large at H. In four cells of amorphous InGaZnO₄, semicore potentials raised In's by 10%, Ga's by 9% and Zn's by 4%. No value here is corrected for that. In five defects' cells with the usual potentials, a cutoff of 600 eV or four k-points moved an element's in r²SCAN by under 1% on average. No larger cell was tried, and no second code has repeated a film.", "lab_check": "Against seven measured couplings of Zn, Ga and O in crystalline oxides and hydroxides, r²SCAN's median miss was 20%, which misses our bar of 15%, LAK's 20% and HSE06's 18%. r²SCAN's were 20 to 26% too small at three Ga, 43% at the one Zn, and up to 17% too large at three O. With semicore potentials, which we tried afterwards, its median miss was 18%. We found none at In or H, or in a film.", "series": "Quadrupole couplings: added H atoms in amorphous InGaZnO₄ of low density (5.24 g/cm³)", "cell": {"name": "cell 7, site 163", "atoms_with_no_defect": "In24 Ga24 Zn24 O96", "side_Å": 13.43, "film's_density_g/cm³": 5.24}, "charge": "−1", "hydrogen_is": "H on metal", "atoms_within_4_Å_of_the_defect_or_described_below,_by_their_numbers_in_this_cell,_xyz_in_Å": "H 168: 0.00 0.00 0.00; In 3: 1.65 0.33 0.74; Zn 61: -0.95 1.73 -0.35; Zn 63: -0.31 -2.42 0.19; Zn 48: 0.44 -0.38 -2.44; O 113: -0.98 0.96 -2.15; O 163: 0.88 2.44 0.32; O 147: 1.52 -1.79 1.23; O 127: -1.42 -1.57 1.66; O 89: -0.24 -2.10 -1.70; O 90: 2.18 0.38 -1.70; O 125: -1.58 1.86 1.44; O 126: 1.04 0.88 2.77; In 8: -2.51 0.16 1.92; In 6: 0.25 -1.83 2.88; In 21: 0.14 2.81 2.37; O 154: 3.64 1.06 0.61; O 107: -3.54 1.33 -0.77; In 19: -2.93 0.29 -2.58; Ga 38: 1.33 3.63 -0.94", "about_this_form": ["This form came from a search for H on metal, which usually isn't the lowest at this charge: in r²SCAN a hydroxyl beside a metal–metal bond is often lower."], "nuclei": [{"nucleus": "²H of atom 168", "is": "an H on metal", "neighbours_(and_how_many_O_each_metal_has)": "In at 1.83 Å (5 O), Zn at 2.01 Å (4 O); nearest O at 2.55 and 2.61 Å", "C_Q_MHz": {"r²SCAN": 0.037, "LAK": 0.038, "HSE06": 0.038}, "η": {"r²SCAN": 0.5, "LAK": 0.51, "HSE06": 0.53}}, {"nucleus": "¹⁷O of atom 163", "is": "the most changed O within 4 Å", "neighbours_(and_how_many_O_each_metal_has)": "Ga at 1.79 Å (4 O), Zn at 2.08 Å (4 O), In at 2.21 Å (6 O), In at 2.28 Å (5 O)", "from_the_defect_Å": 2.61, "in_the_perfect_film": "Ga at 1.82 Å (4 O), Zn at 2.10 Å (4 O), In at 2.20 Å (5 O), In at 2.27 Å (6 O)", "moved_from_there_Å": 0.18, "in_the_perfect_film_in_r²SCAN": {"C_Q_MHz": -4.05, "η": 0.21}, "C_Q_MHz": {"r²SCAN": -3.9, "LAK": -3.73, "HSE06": -4.05}, "η": {"r²SCAN": 0.28, "LAK": 0.3, "HSE06": 0.26}}, {"nucleus": "¹¹⁵In of atom 3", "is": "the nearest metal to an H on metal", "neighbours": "O at 2.12, 2.18, 2.19, 2.28 and 2.50 Å; H at 1.83 Å; nearest metal Ga at 2.92 Å", "from_the_defect_Å": 1.83, "in_the_perfect_film": "O at 2.09, 2.09, 2.16, 2.20 and 2.35 Å; nearest metal Ga at 2.84 Å", "moved_from_there_Å": 0.28, "in_the_perfect_film_in_r²SCAN": {"C_Q_MHz": -228, "η": 0.98}, "C_Q_MHz": {"r²SCAN": -253, "LAK": -254, "HSE06": -267}, "η": {"r²SCAN": 0.41, "LAK": 0.41, "HSE06": 0.41}}], "other_atoms_within_4_Å": {"columns": "the atom (and its neighbours), its distance from the defect in Å, C_Q in MHz in the perfect film in r²SCAN, the same here in r²SCAN, LAK and HSE06, and η here in r²SCAN", "rows": ["Zn 61 (4 O and 1 H, was 4 O) 2.01 -29.9 -27.6 -27.9 -28.7 0.11", "Zn 63 (4 O) 2.45 29.4 21.9 22.3 22.6 0.83", "Zn 48 (4 O) 2.51 20.7 16.1 16.3 16.2 0.66", "O 113 (In2Zn2) 2.55 2.29 2.16 2.11 2.20 0.80", "O 147 (In2Zn2) 2.65 -2.28 -1.98 -1.85 -2.05 0.85", "O 127 (In2Zn) 2.69 5.17 5.29 4.93 5.47 0.80", "O 89 (GaZn2) 2.71 4.85 4.71 4.28 4.90 0.35", "O 90 (In2GaZn) 2.79 4.89 4.25 3.81 4.55 0.39", "O 125 (In2Zn) 2.83 4.52 4.61 4.21 4.82 0.80", "O 126 (In3) 3.08 4.98 5.19 4.75 5.51 0.28", "In 8 (4 O) 3.17 286 309 306 327 0.50", "In 6 (4 O) 3.42 278 288 285 300 0.79", "In 21 (6 O) 3.68 -163 -153 -151 -162 0.69", "O 154 (InGaZn) 3.84 4.08 4.78 4.46 4.97 0.49", "O 107 (InGa2) 3.86 3.16 3.50 3.30 3.63 0.56", "In 19 (6 O) 3.91 -213 -208 -205 -219 0.75", "Ga 38 (4 O) 3.98 -17.3 -21.5 -21.7 -22.5 0.59"]}, "run_times": ["r²SCAN ground state, with core levels and field gradients, in VASP, 2 runs (168 to 169 atoms): 525 to 598 s each on 16 vCPUs (AMD EPYC, Intel Xeon).", "LAK ground state, with core levels and field gradients, in VASP (169 atoms): 1,003 s on 16 vCPUs (AMD EPYC).", "HSE06 ground state, with core levels and field gradients, in VASP (169 atoms): 3,040 s on 16 vCPUs (Intel Xeon)."]}